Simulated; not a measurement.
{"formula": "ScMn6GaGe5", "space_group": "P-6m2", "property": "magnetic ground state among collinear orders", "method": {"name": "r²SCAN", "program": "dft", "known_error": "On metals of V to Ni other than oxides and halides in our tests, it told rightly whether a magnet has a net moment or is an antiferromagnet in 82 of 96, made strong magnets' net moments 14% too large on average, and gave moments to 13 of 22 that have no magnetic order. Its competing phases and elements may have used any of our builds. Put on one zero, their energies agreed within 0.13 meV per atom in nine of ten, but about one magnetic run in fifty ended in another state."}, "notes": ["The moments are spins alone, and a site's is that within a sphere whose radius is about 0.4 of its atom's shortest bond.", "A label such as Ge3 counts that element's sites, in the structure's order.", "Plain r²SCAN's moments in the antiferromagnetic metals that we tested were about right where the measured ones are large, but 1 to 2 μB too high where those are about 2 μB or less. Plain r²SCAN also gives moments, small or large, to many metals that have no magnetic order."], "caution": "Some of these results are doubtful; see the notes after them.", "structure": {"cell": {"a": 5.128, "c": 8.17}, "sites": [["Sc", "1a", 0, 0, 0], ["Mn", "6n", 0.5004, 0.4996, 0.2476], ["Ga", "1d", "1/3", "2/3", 0.5], ["Ge", "1c", "1/3", "2/3", 0], ["Ge", "1e", "2/3", "1/3", 0], ["Ge", "1f", "2/3", "1/3", 0.5], ["Ge", "2g", 0, 0, 0.3377]], "relaxed_in": "r²SCAN", "starting_structure": "a calculated one from the Materials Project"}, "values": {"magnetic_order": "antiferromagnetic", "kind_of_order_is_decided_in_this_method": true, "net_moment_μB_per_formula_unit": 0.0, "site_moments_μB": {"Mn": [2.54, -2.54], "Ga": [0.11, -0.11], "Ge3": [0.16, -0.16], "Ge4": [0.15, -0.15]}, "list_of_orders": [{"order": "the ground state's order (spins opposed in none of the Mn–Mn pairs at 2.55 Å, none at 2.56 Å, all at 4.06 Å and none at 4.13 Å)", "energy_meV_per_magnetic_atom": -10.6}, {"order": "parallel spins", "energy_meV_per_magnetic_atom": 0}, {"order": "spins opposed in none of the Mn–Mn pairs at 2.55 Å, 2/3 at 2.56 Å, all at 4.06 Å and none at 4.13 Å", "energy_meV_per_magnetic_atom": 22}, {"order": "spins opposed in 2/3 of the Mn–Mn pairs at 2.55 Å, none at 2.56 Å, none at 4.06 Å and none at 4.13 Å", "energy_meV_per_magnetic_atom": 30}]}, "ground_state": {"method": "r²SCAN", "program": "dft", "energy_above_hull_meV_per_atom": 19}, "notes_on_the_results": {"notes": ["By their coarse meshes of k-points, the list's energies can be several meV off.", "Spins are parallel out to 2.56 Å, and opposed in all of the Mn–Mn pairs at 4.05 Å and in none at 4.12 Å. The spins form (001) layers 4.1 Å apart, two up and two down.", "This is the lowest state found from 20 collinear starts. The list's distances and energies, per Mn, are from rougher runs with fewer k-points, on the structure relaxed from parallel spins. With the two compared states relaxed and with the full k-points, this state lies 10.4 meV per Mn below parallel spins. The list leaves out further states, from +35 up."]}}